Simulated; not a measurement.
{"material": "amorphous Hf₀.₈Al₀.₂O₁.₉ on monolayer MoSe₂", "family": "amorphous insulators on monolayer channels", "design": {"channel": "MoSe2", "host": "Hf", "guest": "Al", "share": 0.2, "nitrogen": 0}, "what": "one periodic stack of amorphous Hf₀.₈Al₀.₂O₁.₉ and monolayer MoSe₂, with two interfaces", "formula": "Al8Hf32Mo12H8O80Se24", "method": "A stack is periodic, with one perfect trigonal prismatic sheet of 12 formula units between the two faces of a film of the insulator. The film was melted and quenched alone by the learned potential PET-MAD, with every mass set to 25 u, and four hydrogens on each face, which extra anions balance (two H₂O in an oxide). Restraints kept it within 21 Å, the anions apart, and each hydrogen on an anion near its face. That potential, with D3's dispersion, laid the sheet on the film and set the stack's height. Then r²SCAN+rVV10 relaxed its atoms for up to about eight steps at Γ, and r²SCAN at one other k-point lined up the sheet and the film's middle by the potentials at their atoms. The insulator's edges are medians over 6 cells of the glass alone, which PET-MAD quenched and r²SCAN relaxed. They are from PBE0 with 1/ε∞ of exact exchange, in one snapshot of PET-MAD's zero-point and 300 K vibrations. The sheet is cut from the 2H crystal, as r²SCAN+rVV10 relaxes that. Its edges are the free sheet's in HSE06, each moved as spin–orbit coupling moves r²SCAN's. The code is our DFT code, but for the crystal, the spin–orbit shifts and the glass's ε∞, which are VASP's.", "check_against_measurements": {"summary": "This method failed its check, against 20 barriers for holes by photoemission on MoS₂ and WS₂ of one or more layers. A change of insulator was 1.31 eV off (root mean square), where 0.5 was allowed and predicting no change gives 1.28. The values were 1.0 eV off, and the worst, one each of TiO₂ and ZnO, 2.5 eV. Three changes of channel on silica were 0.95 eV off, against 0.57. Six conduction edges by internal photoemission were from 0.4 eV too low to 1.4 eV too high. These figures are from before hydrogen was tethered to the anions in the melt. The channel's gap, which the barrier for electrons subtracts, is unchecked, as are the density, the permittivity and the bonds.", "properties": {}}, "caveats": ["The barriers rest on the dipoles of the film's faces, which the potential and the assumed amount of hydrogen set, and the standard errors leave that out. The potential feels no long-range field, and nothing keeps a film unpolarised. So a stack's barriers are for the film's middle, between faces whose own can differ by 2 eV. An insulator that is grown on a sheet may meet it quite differently, and its screening of the sheet's gap isn't included.", "A stack has a gap if r²SCAN gives it over 0.3 eV at its one k-point. The others are averaged in, and the mean is unsound if they are the majority.", "By our own rule, a cell is partly crystallised if its cations' strongest Bragg peak is over half a perfect crystal's. Glassy ones have 0.15 to 0.4 of it, and some lie between.", "The hybrid's gaps of these glasses can miss those of real films by about 2 eV either way. Silica's is 9.9 eV against a measured 8.9 (Afanas'ev and Stesmans, 2000).", "The quick quench leaves defects in some films, such as molecules of water, or silicon with under four anions."], "this_stack": {"electron_barrier_ev": 1.492, "hole_barrier_ev": 3.099, "r2scan_gap_at_one_k_point_ev": 1.991}, "mean_of_all_stacks": {"electron_barrier_ev": 1.876, "hole_barrier_ev": 2.715, "percent_with_a_gap": 100.0}, "partly_crystallised": false, "strongest_bragg_peak_of_the_cations": 0.213, "closest_pair_across_without_hydrogen": {"atoms": "Se–Al", "angstrom": 2.82}, "hydrogens_on_no_anion": 0, "oxygens_with_two_or_more_hydrogens": 2, "quench_ps": 13.8, "structure_from_learned_potential": {"lattice_angstrom": [[11.46, 0.0, 0.0], [-5.73, 9.924, 0.0], [0.0, 0.0, 24.097]], "sites_fractional": [["Mo", 0.1971, 0.6686, 0.063], ["Se", 0.8641, 0.3358, 0.9948], ["Se", 0.8634, 0.335, 0.1322], ["Mo", 0.3657, 0.0024, 0.0622], ["Se", 0.0299, 0.6678, 0.9943], ["Se", 0.0309, 0.6705, 0.132], ["Mo", 0.1978, 0.171, 0.0619], ["Se", 0.8631, 0.8346, 0.9931], ["Se", 0.8624, 0.835, 0.1306], ["Mo", 0.3634, 0.5018, 0.0625], ["Se", 0.0304, 0.1699, 0.9935], ["Se", 0.0306, 0.1677, 0.1307], ["Mo", 0.5314, 0.836, 0.0621], ["Se", 0.1962, 0.5018, 0.9943], ["Se", 0.1971, 0.5024, 0.1316], ["Mo", 0.5298, 0.3354, 0.0628], ["Se", 0.1966, 0.0017, 0.9939], ["Se", 0.1978, 0.0028, 0.1288], ["Mo", 0.6967, 0.6684, 0.0623], ["Se", 0.3646, 0.3366, 0.9934], ["Se", 0.3634, 0.3361, 0.1307], ["Mo", 0.8636, 0.0016, 0.0617], ["Se", 0.5295, 0.6686, 0.9941], ["Se", 0.5306, 0.6693, 0.1311], ["Mo", 0.6971, 0.1692, 0.0632], ["Se", 0.3634, 0.8346, 0.9936], ["Se", 0.3657, 0.8362, 0.1305], ["Mo", 0.8642, 0.502, 0.0636], ["Se", 0.5312, 0.1695, 0.9938], ["Se", 0.5292, 0.1681, 0.1319], ["Mo", 0.0284, 0.834, 0.0624], ["Se", 0.698, 0.5008, 0.9948], ["Se", 0.6963, 0.5024, 0.1314], ["Mo", 0.0302, 0.3354, 0.0632], ["Se", 0.6973, 0.0037, 0.9937], ["Se", 0.698, 0.0017, 0.1307], ["O", 0.0457, 0.1478, 0.7814], ["O", 0.7537, 0.9405, 0.7529], ["O", 0.8494, 0.4057, 0.7177], ["O", 0.3801, 0.9653, 0.5013], ["O", 0.1975, 0.7812, 0.4422], ["Hf", 0.942, 0.0477, 0.6217], ["Hf", 0.43, 0.917, 0.285], ["Al", 0.6329, 0.6109, 0.4999], ["O", 0.9176, 0.768, 0.3401], ["Hf", 0.7516, 0.5187, 0.7188], ["O", 0.6127, 0.9266, 0.4661], ["Hf", 0.6839, 0.7548, 0.8079], ["O", 0.4102, 0.7111, 0.4061], ["O", 0.6113, 0.9825, 0.2511], ["O", 0.1349, 0.9928, 0.5143], ["Hf", 0.8824, 0.3036, 0.6459], ["O", 0.9854, 0.4953, 0.4597], ["O", 0.2626, 0.2296, 0.7012], ["Hf", 0.3567, 0.5221, 0.5522], ["O", 0.5608, 0.6177, 0.6735], ["O", 0.8691, 0.8882, 0.5666], ["O", 0.7828, 0.4469, 0.3729], ["O", 0.6409, 0.4941, 0.4519], ["Hf", 0.9266, 0.3626, 0.3873], ["O", 0.9504, 0.1818, 0.6833], ["O", 0.6454, 0.6176, 0.8783], ["O", 0.1882, 0.8888, 0.7128], ["O", 0.2116, 0.572, 0.534], ["Hf", 0.1154, 0.8406, 0.3745], ["O", 0.7369, 0.763, 0.4586], ["O", 0.4149, 0.0592, 0.6809], ["O", 0.0922, 0.4975, 0.3456], ["O", 0.025, 0.6358, 0.6521], ["O", 0.4932, 0.8724, 0.6985], ["Hf", 0.2187, 0.8957, 0.555], ["Hf", 0.0469, 0.5502, 0.7353], ["O", 0.1187, 0.1721, 0.3323], ["O", 0.0889, 0.3533, 0.4347], ["O", 0.4502, 0.5278, 0.4805], ["Hf", 0.259, 0.2013, 0.5372], ["Hf", 0.4192, 0.8943, 0.426], ["Al", 0.0191, 0.7861, 0.6834], ["O", 0.279, 0.9019, 0.2383], ["Hf", 0.418, 0.6645, 0.712], ["O", 0.9902, 0.9528, 0.6919], ["O", 0.0542, 0.697, 0.5438], ["O", 0.3013, 0.1815, 0.2428], ["O", 0.9759, 0.4479, 0.5803], ["O", 0.7702, 0.2477, 0.3278], ["Hf", 0.8758, 0.5643, 0.5898], ["O", 0.468, 0.3114, 0.3561], ["O", 0.9459, 0.7212, 0.4442], ["O", 0.0786, 0.4389, 0.6728], ["O", 0.5722, 0.9422, 0.3605], ["O", 0.6826, 0.5805, 0.7761], ["O", 0.3622, 0.7145, 0.2912], ["O", 0.2416, 0.2309, 0.4533], ["Hf", 0.1188, 0.308, 0.7362], ["O", 0.6179, 0.6363, 0.3656], ["Al", 0.3336, 0.8737, 0.688], ["Hf", 0.4332, 0.3794, 0.4302], ["O", 0.7021, 0.8588, 0.8758], ["O", 0.1341, 0.1325, 0.6064], ["O", 0.1694, 0.9861, 0.3212], ["O", 0.3219, 0.9015, 0.36], ["Hf", 0.3061, 0.2859, 0.3062], ["Hf", 0.0366, 0.378, 0.51], ["O", 0.392, 0.3793, 0.5925], ["O", 0.0324, 0.9715, 0.4092], ["Hf", 0.7062, 0.7346, 0.6136], ["O", 0.292, 0.8165, 0.6143], ["Hf", 0.9728, 0.9597, 0.3079], ["Hf", 0.2922, 0.5703, 0.3449], ["Hf", 0.0592, 0.169, 0.4119], ["O", 0.5455, 0.1284, 0.4281], ["Hf", 0.9373, 0.8941, 0.4838], ["Al", 0.2079, 0.0039, 0.2471], ["O", 0.3284, 0.424, 0.374], ["O", 0.5656, 0.6742, 0.5572], ["O", 0.8954, 0.0675, 0.2621], ["O", 0.3193, 0.4623, 0.7277], ["Hf", 0.7439, 0.0601, 0.3114], ["Hf", 0.7732, 0.6132, 0.3893], ["O", 0.898, 0.8483, 0.7974], ["O", 0.0965, 0.8841, 0.6187], ["O", 0.0339, 0.943, 0.2347], ["O", 0.9518, 0.6653, 0.7463], ["Hf", 0.4217, 0.404, 0.6739], ["O", 0.3466, 0.1044, 0.5901], ["Hf", 0.5623, 0.1902, 0.63], ["O", 0.5037, 0.7041, 0.7834], ["O", 0.907, 0.1764, 0.3739], ["Hf", 0.6258, 0.8022, 0.3968], ["O", 0.8246, 0.6627, 0.6554], ["Hf", 0.6014, 0.2406, 0.3576], ["O", 0.2471, 0.6886, 0.7113], ["Hf", 0.7516, 0.0856, 0.5086], ["O", 0.7464, 0.3744, 0.6162], ["O", 0.0944, 0.7055, 0.3074], ["O", 0.3367, 0.589, 0.6282], ["O", 0.9153, 0.06, 0.4787], ["O", 0.3033, 0.4501, 0.2736], ["O", 0.081, 0.4308, 0.7817], ["O", 0.8862, 0.1765, 0.5775], ["O", 0.6113, 0.142, 0.5515], ["Al", 0.9316, 0.9912, 0.7558], ["Hf", 0.2257, 0.0556, 0.6651], ["Al", 0.0496, 0.661, 0.4724], ["O", 0.4458, 0.257, 0.4992], ["O", 0.8377, 0.2534, 0.4712], ["O", 0.1827, 0.3362, 0.5382], ["Al", 0.5005, 0.1396, 0.4977], ["O", 0.7517, 0.6152, 0.5523], ["Hf", 0.174, 0.6096, 0.6139], ["O", 0.5022, 0.1188, 0.3011], ["O", 0.7828, 0.9144, 0.3462], ["O", 0.6889, 0.135, 0.6669], ["O", 0.7309, 0.9132, 0.6427], ["Al", 0.6704, 0.9763, 0.6964], ["O", 0.5659, 0.3553, 0.6841], ["H", 0.0925, 0.6185, 0.3162], ["H", 0.1581, 0.7553, 0.2768], ["H", 0.919, 0.0835, 0.2234], ["H", 0.2981, 0.4753, 0.2359], ["H", 0.6238, 0.6362, 0.9151], ["H", 0.7154, 0.9484, 0.8743], ["H", 0.9326, 0.7882, 0.7874], ["H", 0.6254, 0.5259, 0.8753]]}, "structure_after_r2scan": {"lattice_angstrom": [[11.46, 0.0, 0.0], [-5.73, 9.924, 0.0], [0.0, 0.0, 24.097]], "sites_fractional": [["Mo", 0.2233, 0.6784, 0.0638], ["Se", 0.8896, 0.344, 0.9949], ["Se", 0.8895, 0.3438, 0.1332], ["Mo", 0.3905, 0.0104, 0.0634], ["Se", 0.0563, 0.6767, 0.9946], ["Se", 0.0564, 0.6785, 0.133], ["Mo", 0.2231, 0.1788, 0.0629], ["Se", 0.8887, 0.843, 0.9933], ["Se", 0.8869, 0.842, 0.1315], ["Mo", 0.389, 0.5103, 0.0635], ["Se", 0.0562, 0.1782, 0.994], ["Se", 0.0559, 0.1762, 0.1321], ["Mo", 0.5566, 0.845, 0.0631], ["Se", 0.2219, 0.5107, 0.9949], ["Se", 0.2229, 0.5109, 0.1327], ["Mo", 0.5557, 0.3433, 0.0636], ["Se", 0.2228, 0.0105, 0.9944], ["Se", 0.2221, 0.0108, 0.1301], ["Mo", 0.7226, 0.6767, 0.0626], ["Se", 0.3903, 0.3449, 0.9942], ["Se", 0.3896, 0.3446, 0.1323], ["Mo", 0.8895, 0.0097, 0.0625], ["Se", 0.5547, 0.6771, 0.9953], ["Se", 0.5567, 0.6779, 0.1323], ["Mo", 0.723, 0.1779, 0.064], ["Se", 0.3893, 0.844, 0.9943], ["Se", 0.3915, 0.8445, 0.1325], ["Mo", 0.8903, 0.5106, 0.0639], ["Se", 0.5565, 0.1773, 0.9947], ["Se", 0.5557, 0.1769, 0.1333], ["Mo", 0.0541, 0.8427, 0.063], ["Se", 0.7234, 0.509, 0.9947], ["Se", 0.7226, 0.5108, 0.1324], ["Mo", 0.0555, 0.3436, 0.0638], ["Se", 0.7231, 0.0126, 0.9945], ["Se", 0.7239, 0.0104, 0.1321], ["O", 0.0403, 0.1444, 0.7798], ["O", 0.7463, 0.9378, 0.7519], ["O", 0.8436, 0.4026, 0.7167], ["O", 0.3797, 0.9677, 0.5025], ["O", 0.1915, 0.7866, 0.4476], ["Hf", 0.9354, 0.0455, 0.6215], ["Hf", 0.4252, 0.9133, 0.2858], ["Al", 0.6263, 0.609, 0.4995], ["O", 0.9104, 0.7666, 0.3406], ["Hf", 0.7457, 0.5164, 0.7179], ["O", 0.6081, 0.9247, 0.4662], ["Hf", 0.6749, 0.7503, 0.8079], ["O", 0.4025, 0.7086, 0.4079], ["O", 0.6069, 0.9817, 0.2517], ["O", 0.1279, 0.9905, 0.5136], ["Hf", 0.8754, 0.3014, 0.6455], ["O", 0.9786, 0.4936, 0.4602], ["O", 0.2555, 0.2273, 0.6988], ["Hf", 0.3499, 0.5209, 0.5514], ["O", 0.5533, 0.6162, 0.6722], ["O", 0.8618, 0.8883, 0.5655], ["O", 0.7791, 0.4473, 0.373], ["O", 0.6357, 0.4928, 0.4518], ["Hf", 0.9183, 0.3612, 0.3875], ["O", 0.9432, 0.1797, 0.6828], ["O", 0.6082, 0.5991, 0.8743], ["O", 0.1811, 0.8844, 0.7116], ["O", 0.2044, 0.5691, 0.5333], ["Hf", 0.1105, 0.8406, 0.3754], ["O", 0.7308, 0.761, 0.4579], ["O", 0.4083, 0.0553, 0.6802], ["O", 0.0862, 0.4979, 0.3471], ["O", 0.0163, 0.632, 0.6518], ["O", 0.4858, 0.8692, 0.6969], ["Hf", 0.2114, 0.891, 0.552], ["Hf", 0.0405, 0.5468, 0.7349], ["O", 0.1169, 0.17, 0.3314], ["O", 0.0821, 0.3521, 0.4353], ["O", 0.4443, 0.5255, 0.4802], ["Hf", 0.2532, 0.1994, 0.537], ["Hf", 0.4143, 0.893, 0.4272], ["Al", 0.0117, 0.7832, 0.6824], ["O", 0.2733, 0.8965, 0.2396], ["Hf", 0.4118, 0.6619, 0.7108], ["O", 0.981, 0.9479, 0.6912], ["O", 0.0464, 0.692, 0.5444], ["O", 0.2996, 0.1802, 0.2441], ["O", 0.9681, 0.4448, 0.5802], ["O", 0.7615, 0.2438, 0.3288], ["Hf", 0.8681, 0.5615, 0.5893], ["O", 0.4643, 0.314, 0.3555], ["O", 0.9386, 0.7192, 0.4442], ["O", 0.0721, 0.436, 0.672], ["O", 0.5658, 0.9398, 0.3609], ["O", 0.6732, 0.5779, 0.7735], ["O", 0.3586, 0.7122, 0.2933], ["O", 0.236, 0.2286, 0.4539], ["Hf", 0.1124, 0.3048, 0.7351], ["O", 0.6084, 0.633, 0.3657], ["Al", 0.3267, 0.8702, 0.6866], ["Hf", 0.4276, 0.3775, 0.4301], ["O", 0.6968, 0.8507, 0.8767], ["O", 0.1267, 0.1289, 0.6057], ["O", 0.1638, 0.9815, 0.3214], ["O", 0.3141, 0.8958, 0.3618], ["Hf", 0.3036, 0.2889, 0.3048], ["Hf", 0.0299, 0.3746, 0.5101], ["O", 0.3861, 0.3785, 0.5921], ["O", 0.0275, 0.9722, 0.4087], ["Hf", 0.6994, 0.7334, 0.6127], ["O", 0.2839, 0.8136, 0.6131], ["Hf", 0.9684, 0.9583, 0.3075], ["Hf", 0.2854, 0.5677, 0.3466], ["Hf", 0.0576, 0.1717, 0.4103], ["O", 0.5401, 0.1276, 0.4278], ["Hf", 0.9307, 0.8953, 0.4828], ["Al", 0.206, 0.0025, 0.2471], ["O", 0.3156, 0.417, 0.3757], ["O", 0.5592, 0.6734, 0.5565], ["O", 0.8919, 0.0678, 0.2625], ["O", 0.3129, 0.4603, 0.7269], ["Hf", 0.7394, 0.0581, 0.3116], ["Hf", 0.7669, 0.6125, 0.3889], ["O", 0.8895, 0.8443, 0.7966], ["O", 0.0906, 0.882, 0.6175], ["O", 0.0322, 0.9433, 0.235], ["O", 0.9439, 0.6618, 0.7454], ["Hf", 0.4153, 0.4018, 0.6731], ["O", 0.34, 0.102, 0.5897], ["Hf", 0.5556, 0.1882, 0.6297], ["O", 0.4975, 0.7049, 0.7823], ["O", 0.9053, 0.1778, 0.3723], ["Hf", 0.619, 0.8004, 0.3966], ["O", 0.8172, 0.6607, 0.6545], ["Hf", 0.594, 0.2387, 0.3572], ["O", 0.2397, 0.685, 0.7097], ["Hf", 0.7464, 0.0844, 0.5081], ["O", 0.7391, 0.373, 0.6164], ["O", 0.0877, 0.7047, 0.3084], ["O", 0.3295, 0.5867, 0.6273], ["O", 0.9115, 0.0619, 0.4778], ["O", 0.2985, 0.4526, 0.2744], ["O", 0.0732, 0.4262, 0.7807], ["O", 0.8816, 0.1752, 0.5766], ["O", 0.6085, 0.1436, 0.5514], ["Al", 0.9234, 0.9874, 0.7553], ["Hf", 0.2195, 0.0517, 0.6639], ["Al", 0.0408, 0.6585, 0.4728], ["O", 0.441, 0.2563, 0.4994], ["O", 0.83, 0.2506, 0.4698], ["O", 0.1762, 0.3342, 0.5384], ["Al", 0.4985, 0.1415, 0.4975], ["O", 0.7446, 0.6137, 0.5519], ["Hf", 0.1664, 0.6073, 0.6131], ["O", 0.4916, 0.114, 0.3028], ["O", 0.7775, 0.9131, 0.3468], ["O", 0.6818, 0.1322, 0.6667], ["O", 0.7237, 0.9113, 0.642], ["Al", 0.663, 0.9737, 0.6958], ["O", 0.5587, 0.3524, 0.6832], ["H", 0.0838, 0.6167, 0.3165], ["H", 0.1506, 0.7541, 0.2773], ["H", 0.9134, 0.0812, 0.2236], ["H", 0.2998, 0.4868, 0.2376], ["H", 0.5857, 0.6212, 0.9106], ["H", 0.6942, 0.9319, 0.8833], ["H", 0.9239, 0.7839, 0.7872], ["H", 0.5709, 0.5035, 0.8702]]}, "definitions": "The barrier for holes is the channel's valence edge less the insulator's, and that for electrons is the insulator's conduction edge less the channel's. By our own rule, the glass's valence edge passes over one filled level for every 20 anions, which in oxides usually puts it 0.2 to 0.7 eV under the highest, and with nitrogen can put it further. Its conduction edge passes over up to as many empty levels that are spread over fewer than ten atoms.", "run_times": ["r²SCAN and HSE06 on the channel in our DFT code, 2 runs (3 to 12 atoms): 10 to 58 s each on 16 vCPUs (AMD EPYC).", "melt, quench and vibrations of the glass with PET-MAD, 6 runs (116 atoms): 1,861 to 2,797 s each on 4 vCPUs (AMD EPYC).", "r²SCAN relaxation of the glass in our DFT code, 6 runs (116 atoms): 190 to 754 s each on 16 vCPUs (AMD EPYC, Intel Xeon).", "levels of the glass in our DFT code, once with HSE06 and twice with dielectric-dependent PBE0, 6 runs (116 atoms): 586 to 992 s each on 16 vCPUs (AMD EPYC, Intel Xeon).", "melt and quench of the film with PET-MAD, 16 runs (128 atoms): 2,129 to 2,770 s each on 4 vCPUs (AMD EPYC).", "relaxation of the sheet on the film with PET-MAD and D3, 16 runs (164 atoms): 419 to 1,686 s each on 4 vCPUs (AMD EPYC).", "r²SCAN+rVV10 relaxation of the stack in our DFT code, 16 runs (164 atoms): 115 to 272 s each on 16 vCPUs (AMD EPYC)."]}